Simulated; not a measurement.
{"formula": "W2Ir3Ga", "space_group": "P4/mmm", "property": "plasma frequency and Fermi velocity", "method": {"name": "r²SCAN", "program": "The DFT code and BoltzTraP2 26.3.1", "known_error": "In our tests on 28 metals, its plasma frequencies missed the measured ones by 13% in the median and were mostly too high, most of all in the magnets Fe and FeSn, at 1.7 and 2.6 times the measured."}, "notes": ["BoltzTraP2 interpolated the bands from 225 irreducible k-points. The sums over the Fermi surface are at 300 K, without spin–orbit coupling. The plasma frequency is Drude's, unscreened. All electrons are taken to have one mean free path λ, which isn't calculated. Correlations that make electrons heavier are left out."], "values": {"plasma_frequency_eV": 6.01, "rms_fermi_velocity_1e5_m_per_s": 8.14, "resistivity_times_mean_free_path_1e-16_ohm_m2": 11.8, "lowest_plasma_frequency_eV": 4.95, "highest_plasma_frequency_eV": 6.47, "resistivity_times_mean_free_path_along_best_axis_1e-16_ohm_m2": 10.2, "resistivity_times_mean_free_path_along_worst_axis_1e-16_ohm_m2": 16.9}, "structure": {"cell": {"a": 2.801, "c": 11.108}, "sites": [["W", "2g", 0, 0, 0.1739], ["Ir", "1c", 0.5, 0.5, 0], ["Ir", "2h", 0.5, 0.5, 0.3431], ["Ga", "1b", 0, 0, 0.5]], "relaxed_in": "r²SCAN", "starting_structure": "a calculated one from the Alexandria database"}, "ground_state": {"method": "r²SCAN", "program": "dft", "energy_above_hull_meV_per_atom": 12, "magnetic_order": "none"}, "notes_on_the_results": {"notes": ["The plasma frequency is 6.47 eV in the ab plane and 4.95 along c, with a root mean square of 6.01. On their own k-mesh, these sums have 0.30 states per eV and atom at the Fermi level.", "The resistivity times λ is 10.2 × 10⁻¹⁶ Ω m² in the ab plane and 16.9 along c, with a harmonic mean of 11.8."]}, "run_times": {"this_property": ["r²SCAN single point with band energies, 3 runs (6 atoms, 512 k-points): from 12 s (bands at 98 k-points) to 18 s (bands at 320 k-points) on 4 vCPUs (AMD EPYC), summing to 47 s.", "BoltzTraP2, band interpolation and Boltzmann transport, 2 runs (6 atoms): 16 s (9 bands, 98 irreducible k-points) and 19 s (10 bands, 225 irreducible k-points) on 4 vCPUs (AMD EPYC).", "Together these used 5.5 vCPU-minutes."]}}